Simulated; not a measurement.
{"film": "amorphous AlN", "guest": "Sc", "charge": "+1", "method": "Plane-wave PAW DFT in our DFT code, at Γ, in fixed periodic cells with one added atom of the guest. Many starts were proposed by a learned potential, and r²SCAN found every structure here, with a cutoff of 330 eV, coarse grids and a held total spin. Energies are single points at those structures, with a free spin and the program's search for lower electronic states, in r²SCAN, r²SCAN+rVV10 and PBEsol at 570 eV, and in HSE06 and DD-PBE0 at 510 eV. (The cutoffs are smooth, and the program's warnings quote their upper ends, 10% higher.) Another method may prefer another site, spin or path than r²SCAN's. DD-PBE0 is PBE0 with 1/ε∞ of exact exchange, here 0.23. A full shell with a wide gap was tested for a magnetic state only in r²SCAN. There is no spin–orbit coupling, and no thermal or zero-point term. A cell's highest filled and lowest empty Kohn–Sham levels are given where they lie at the guest, shifted for its images, which can put them outside the gap.", "cells": "The film is modelled by 6 periodic cells, with no surface, which were chosen from 12 for a low energy and a wide gap. First the learned potential PET-MAD-S 1.6 quenched them from the melt at a median rate of about 100 K/ps, with springs to keep hot anions from pairing. r²SCAN, in an earlier build of our DFT code, then aged each by keeping whichever of over 100 local disturbances lowered it, and r²SCAN+rVV10 relaxed it to zero stress. This record uses 3 of them.", "check_against_measurements": "This film and charge haven't been checked. In the method's main check, which it missed, singly charged ions' barriers in SiO₂ and As₂Se₃ were about a quarter too low. Six looser comparisons were from 56% too low to 31% too high, and four disputed or doubtful measurements were missed by factors of 2 to 9.", "known_errors": "Cells' barriers scatter by a median 21% of their mean. A missed chain leaves a barrier too high, and a missed site too low. Searched twice as hard from another seed, 11 barriers under 2.8 eV moved by a mean of 7% (37% at worst). Higher ones are usually too high: 11 moved by a mean of 12% (39% at worst), mostly downwards. The RPA, at r²SCAN's structures, differed from 113 full shells' barriers by a mean of 4%, and VASP's r²SCAN from 14 barriers by 1%. In cells four times as large, 9 barriers at charge +1 moved by a mean of 1.4%, and 3 other saddles weren't found again. Real films have rarer and deeper traps, and other defects, than a few small cells do.", "film_alone": {"atoms_in_a_cell": {"Al": 54, "N": 54}, "density_g_per_cm3": 3.11, "r²SCAN_permittivity_at_Γ_as_a_median_of_three_cells": {"static": 9.71, "optical": 4.26}, "gap_at_Γ_eV": {"r²SCAN": 2.81, "r²SCAN+rVV10": 2.77, "PBEsol": 2.27, "HSE06": 3.54, "DD-PBE0": 4.12}}, "definitions": "A cell's barrier is the highest top on the lowest chain of hops found that takes the guest from its lowest site to a site at least 10 Å away, and counts from the lowest site. The search, in r²SCAN, pulled the guest from the low sites in many directions, ran elastic bands between some of them, converged the saddles that mattered, and relaxed to both sides of each. The other methods were run only at the first site and r²SCAN's one or two highest tops, so they can miss their own highest. It's that atom's own barrier, with no field and no other defect. The charge is the whole cell's, and the barrier has no correction for its images. The film's strain energy is that of its atoms as they stand, with the guest taken away, over the untouched film. Its lasting change compares the last site with the first, each emptied and relaxed. Two of the film's atoms count as bonded up to 0.33 Å over their covalent radii's sum, unless both are Si, Ge, B or P and they share two or more N, O or C neighbours. A bond is listed as broken or made only if their distance also changes by over 0.5 Å, and a metal's contacts with metals, Si or Ge aren't listed.", "this_charge's_mean_energy_over_the_stablest_at_mid-gap_eV": {"r²SCAN": 0.0, "HSE06": 0.2}, "methods_spread_percent_of_r²SCAN's": 11, "methods_agree_on_the_cells'_order": true, "rates": {"about": "log₁₀ of the rate a second of such a move, from each method's mean barrier, with an assumed prefactor of 10¹³ a second, no field, and the film and the charge unchanged. An error of 0.2 eV is 1.5 powers of ten at 400 °C.", "100 °C": {"r²SCAN": -41.3, "r²SCAN+rVV10": -41.0, "PBEsol": -36.0, "HSE06": -42.2, "DD-PBE0": -41.8, "r²SCAN's_slowest_and_fastest_cells": [-53.7, -24.5]}, "400 °C": {"r²SCAN": -17.1, "r²SCAN+rVV10": -16.9, "PBEsol": -14.2, "HSE06": -17.6, "DD-PBE0": -17.4, "r²SCAN's_slowest_and_fastest_cells": [-24.0, -7.8]}}, "by_cell": {"cell 1": {"search": "12 paths that a learned potential proposed, 661 pulls and 31 bands met 205 sites and 92 converged saddles, in 22,816 force calls, of which the last 1,262 gained little or nothing.", "r²SCAN": {"lowest_site": {"film's_bonds_changed": {"broken": {"Al–N": 7}, "made": {"Al–N": 7}}, "neighbours_Å": "N 2.01, N 2.18, N 2.20, N 2.24, Al 3.16", "cell's_moment_μB": 0, "film's_strain_energy_eV": 6.66, "atoms_within_3.6_Å_of_the_guest_xyz": "N -0.15 0.40 -1.97; N -2.12 -0.25 0.45; N 1.37 1.31 1.12; N 0.03 -1.72 1.44; Al 2.25 -0.29 1.29; Al -1.59 -1.01 2.10; Al -0.27 2.31 -2.00; Al 2.99 -0.35 -0.96; Al 1.95 2.54 -0.19; Al -0.27 -3.19 0.29; Al -2.80 -1.41 -0.81; Al -2.82 1.15 1.41; N 0.28 3.35 -0.60; Al -1.88 0.61 -2.84; Al 0.39 -0.67 -3.42; N -1.70 -2.91 -0.99"}, "highest_top": {"distance_from_the_lowest_site_Å": 7.1, "film's_bonds_changed_since_then": {"broken": {"Al–N": 8}, "made": {"Al–N": 9}}, "neighbours_Å": "N 2.05, N 2.21, N 2.22, N 2.41, N 2.44, Al 2.54, Al 2.83, N 2.91", "guest's_Bader_charge_e": 1.89, "cell's_moment_μB": 0, "lowest_empty_level": {"over_the_film's_valence_edge_eV": 2.45, "share_on_the_guest": 0.56}, "film's_strain_energy_eV": 8.29, "atoms_within_3.6_Å_of_the_guest_xyz": "N 1.49 1.32 0.50; N -0.58 -0.62 -2.04; N 1.46 -1.57 0.58; N -1.51 -1.85 0.36; N -2.14 1.13 -0.23; Al -0.37 -2.24 -1.14; Al -1.48 0.99 -2.05; Al 2.60 -0.10 1.03; Al -2.56 -0.39 1.16; N -0.19 2.34 -1.72; Al 1.59 2.25 -1.17; Al -1.28 2.95 -0.23; Al 1.00 2.33 1.99; N 1.86 -1.52 -2.29; N -2.06 0.75 2.67; Al 2.82 -1.94 -0.79; Al 1.11 -2.59 2.13"}, "hops": [{"top_eV": 1.71, "neighbours_at_the_top_Å": "N 2.03, N 2.13, N 2.30, N 2.32, Al 2.73, Al 2.92", "next_site_eV": 0.61, "neighbours_there_Å": "N 2.15, N 2.17, N 2.25, N 2.27, Al 3.04", "guest_moves_Å": 0.4, "film's_largest_move_Å": 3.7, "lesser_sites_passed": 3}, {"top_eV": 1.93, "neighbours_at_the_top_Å": "N 2.06, N 2.08, N 2.57, N 2.71, Al 2.75, Al 3.22", "next_site_eV": 0.88, "neighbours_there_Å": "N 2.02, N 2.15, N 2.19, N 2.34, Al 2.66, N 2.89", "guest_moves_Å": 1.8, "film's_largest_move_Å": 2.3}, {"top_eV": 2.27, "neighbours_at_the_top_Å": "N 2.21, N 2.31, N 2.46, N 2.55, N 2.71, Al 2.71, N 2.87", "next_site_eV": 0.82, "neighbours_there_Å": "N 2.10, N 2.11, N 2.16, Al 3.09", "guest_moves_Å": 4.0, "film's_largest_move_Å": 1.9, "lesser_sites_passed": 4}, {"top_eV": 2.5, "neighbours_at_the_top_Å": "N 1.98, N 2.14, N 2.43, N 2.59, Al 2.61, Al 2.61, N 2.64, N 2.92, Al 3.03", "next_site_eV": 1.53, "neighbours_there_Å": "N 2.21, N 2.30, N 2.31, N 2.33, N 2.46, N 2.84", "guest_moves_Å": 5.0, "film's_largest_move_Å": 2.0, "lesser_sites_passed": 4}, {"top_eV": 2.78, "neighbours_at_the_top_Å": "N 2.05, N 2.21, N 2.22, N 2.41, N 2.44, Al 2.54, Al 2.83, N 2.91", "next_site_eV": 0.72, "neighbours_there_Å": "N 2.02, N 2.06, N 2.17, N 2.19, Al 2.48, N 2.52, Al 2.61, N 2.69, N 2.90", "guest_moves_Å": 3.2, "film's_largest_move_Å": 1.6, "lesser_sites_passed": 3}, {"top_eV": 2.21, "neighbours_at_the_top_Å": "N 1.99, N 2.10, N 2.14, N 2.24, Al 2.48, Al 2.56, N 2.65", "next_site_eV": 0.82, "neighbours_there_Å": "N 2.10, N 2.11, N 2.16, Al 3.09", "guest_moves_Å": 2.8, "film's_largest_move_Å": 1.8}], "film's_bonds_changed_at_the_end": {"broken": {"Al–N": 6}, "made": {"Al–N": 6}}, "lasting_change_in_the_film_eV": -3.34}}, "cell 2": {"search": "8 paths that a learned potential proposed, 232 pulls and 18 bands met 204 sites and 48 converged saddles, in 13,602 force calls, of which the last 4,844 gained little or nothing.", "r²SCAN": {"lowest_site": {"film's_bonds_changed": {"broken": {"Al–N": 13}, "made": {"Al–N": 10}}, "neighbours_Å": "N 2.03, N 2.14, N 2.14, N 2.23, N 2.56, Al 2.61, N 2.88", "cell's_moment_μB": 0, "film's_strain_energy_eV": 7.93, "atoms_within_3.6_Å_of_the_guest_xyz": "N 1.30 0.28 -1.53; N -1.73 -1.06 -0.69; N 0.81 1.14 1.63; N 0.64 -1.90 0.97; N -0.96 2.29 -0.65; Al -0.77 2.22 1.13; Al -1.18 -2.34 0.61; N -2.26 1.08 1.42; Al 1.94 -1.40 -1.62; Al -3.08 0.17 -0.16; Al -1.19 -1.79 -2.33; Al 2.80 1.28 1.07; N 0.53 -2.66 -1.84; Al 0.76 0.64 -3.31; Al 0.18 3.02 -1.76; Al 0.52 0.37 3.50; Al 2.71 1.50 -1.79"}, "highest_top": {"distance_from_the_lowest_site_Å": 5.5, "film's_bonds_changed_since_then": {"broken": {"Al–N": 13}, "made": {"Al–N": 15}}, "neighbours_Å": "N 1.90, N 2.14, Al 2.44, N 2.59, Al 2.74, N 2.85, Al 3.17", "guest's_Bader_charge_e": 1.67, "cell's_moment_μB": 0, "highest_filled_level": {"over_the_film's_valence_edge_eV": 0.83, "share_on_the_guest": 0.18}, "film's_strain_energy_eV": 7.13, "atoms_within_3.6_Å_of_the_guest_xyz": "N -0.11 -0.67 1.77; N -0.67 1.53 -1.34; Al 0.14 0.38 -2.41; N 1.84 -0.15 -1.82; Al 1.74 -1.15 1.74; Al -2.70 0.28 0.42; N 2.50 0.57 1.24; N -0.73 -1.28 -2.60; N 0.30 2.93 1.11; Al -2.41 -0.67 -1.94; Al 3.08 0.64 -0.62; Al -0.05 3.13 -0.69; Al -1.64 -1.32 2.57; Al 1.76 2.10 1.92; N 2.60 -2.13 0.33; N -2.53 1.70 1.62; Al 2.40 -2.08 -1.53"}, "hops": [{"top_eV": 3.82, "top_is": "the highest point of a pull or a band, as no saddle converged", "neighbours_at_the_top_Å": "N 1.92, N 2.00, N 2.10, N 2.35", "next_site_eV": 0.2, "neighbours_there_Å": "N 2.12, N 2.15, N 2.18, N 2.34, N 2.54, N 2.58, Al 2.86", "guest_moves_Å": 2.0, "film's_largest_move_Å": 1.9, "lesser_sites_passed": 3}, {"top_eV": 3.84, "neighbours_at_the_top_Å": "N 1.92, N 2.04, Al 2.55, N 2.68, Al 2.82, N 2.88, Al 3.34", "next_site_eV": 2.01, "neighbours_there_Å": "N 1.98, N 2.16, N 2.38, N 2.52, Al 2.62, N 2.80, Al 2.88", "guest_moves_Å": 2.4, "film's_largest_move_Å": 3.1, "lesser_sites_passed": 5}, {"neighbours_at_the_top_Å": "N 1.90, N 2.14, Al 2.44, N 2.59, Al 2.74, N 2.85, Al 3.17", "next_site_eV": 1.62, "neighbours_there_Å": "N 2.04, N 2.12, N 2.15, N 2.45, Al 2.66, Al 2.94", "guest_moves_Å": 4.1, "film's_largest_move_Å": 2.2, "lesser_sites_passed": 5}, {"top_eV": 3.68, "neighbours_at_the_top_Å": "N 2.06, N 2.23, N 2.37, N 2.45, Al 2.55, N 2.72", "next_site_eV": 1.16, "neighbours_there_Å": "N 1.95, N 2.13, N 2.17, N 2.65, Al 2.76", "guest_moves_Å": 1.1, "film's_largest_move_Å": 2.8, "lesser_sites_passed": 1}, {"top_eV": 3.54, "neighbours_at_the_top_Å": "N 1.98, N 2.10, N 2.14, N 2.15, N 2.85, Al 2.98, N 2.99", "next_site_eV": 0.45, "neighbours_there_Å": "N 2.05, N 2.07, N 2.09, N 2.21, N 2.50, N 2.76", "guest_moves_Å": 3.2, "film's_largest_move_Å": 2.9, "lesser_sites_passed": 2}, {"top_eV": 4.52, "neighbours_at_the_top_Å": "N 1.95, N 2.03, N 2.35, Al 2.69, N 2.72, N 2.73, N 2.76, N 2.80", "next_site_eV": 3.64, "neighbours_there_Å": "N 2.00, N 2.14, N 2.38, N 2.41, N 2.42, Al 2.54, N 2.64, N 2.88", "guest_moves_Å": 4.1, "film's_largest_move_Å": 1.6, "lesser_sites_passed": 5}], "film's_bonds_changed_at_the_end": {"broken": {"Al–N": 17}, "made": {"Al–N": 17}}, "lasting_change_in_the_film_eV": 0.06}}, "cell 3": {"search": "8 paths that a learned potential proposed, 408 pulls and 16 bands met 172 sites and 51 converged saddles, in 15,791 force calls, of which the last 4,890 gained little or nothing.", "r²SCAN": {"lowest_site": {"film's_bonds_changed": {"broken": {"Al–N": 4}, "made": {"Al–N": 2}}, "neighbours_Å": "N 2.01, N 2.06, N 2.09, N 2.36, Al 2.58", "cell's_moment_μB": 0, "film's_strain_energy_eV": 6.34, "atoms_within_3.6_Å_of_the_guest_xyz": "N -0.82 0.11 1.83; N 0.97 -1.73 -0.53; N 1.11 1.70 -0.47; N -1.65 -0.71 -1.53; Al -1.97 1.12 -1.24; Al -0.34 -2.15 -1.81; Al -0.38 2.80 -0.28; Al 2.63 -1.14 -1.04; Al -2.41 1.16 1.61; Al 2.67 1.52 0.56; Al 0.50 0.63 3.04; Al -1.91 -1.27 2.49; Al 1.02 2.39 -2.26; N -2.69 -1.95 0.90; Al -3.31 -0.84 -0.43; Al 1.35 -3.09 0.72; N -3.39 0.95 0.02; N 2.19 1.49 2.40"}, "highest_top": {"distance_from_the_lowest_site_Å": 9.6, "film's_bonds_changed_since_then": {"broken": {"Al–N": 6}, "made": {"Al–N": 6}}, "neighbours_Å": "N 1.99, N 2.11, N 2.13, Al 2.51, N 2.82, N 2.98", "guest's_Bader_charge_e": 1.73, "cell's_moment_μB": 0, "highest_filled_level": {"over_the_film's_valence_edge_eV": 0.79, "share_on_the_guest": 0.17}, "film's_strain_energy_eV": 8.44, "atoms_within_3.6_Å_of_the_guest_xyz": "N 0.08 -0.23 1.97; N 0.25 -1.69 -1.24; N -0.81 1.95 -0.30; Al 1.17 1.40 -1.72; N -2.72 -0.33 0.66; Al -1.81 0.02 2.29; Al -2.59 1.30 -0.34; N 2.27 1.89 0.41; Al 1.92 -2.20 -0.65; Al 0.35 -0.86 -2.88; Al 0.54 -2.02 2.22; Al -1.05 -2.86 -0.66; Al -0.95 2.75 1.46; Al 0.91 1.04 3.02; N -0.81 -3.02 1.28; N -0.28 1.55 -3.07; N 2.07 -2.47 1.22; Al -3.20 -1.10 -1.05"}, "hops": [{"top_eV": 3.7, "neighbours_at_the_top_Å": "N 2.08, N 2.20, N 2.23, N 2.24, N 2.37, N 2.40, Al 2.54, Al 2.69", "next_site_eV": 0.95, "neighbours_there_Å": "N 2.08, N 2.09, N 2.19, N 2.38, N 2.47, N 2.61, Al 2.67, N 2.98", "guest_moves_Å": 2.8, "film's_largest_move_Å": 2.5, "lesser_sites_passed": 2}, {"top_eV": 4.22, "neighbours_at_the_top_Å": "N 1.95, N 2.12, N 2.18, Al 2.62, N 2.72, N 2.95, Al 3.17", "next_site_eV": 1.9, "neighbours_there_Å": "N 1.96, N 2.02, N 2.31, N 2.32, N 2.46, Al 2.53, N 2.75, Al 2.79", "guest_moves_Å": 5.2, "film's_largest_move_Å": 1.9, "lesser_sites_passed": 5}, {"top_eV": 4.09, "neighbours_at_the_top_Å": "N 1.98, N 1.99, N 2.13, Al 2.43, Al 2.59, Al 2.63, N 2.67, N 2.72, N 2.73", "next_site_eV": 0.97, "neighbours_there_Å": "N 1.99, N 2.09, N 2.28, N 2.74, Al 2.78, Al 2.78, N 2.83, N 2.89, N 2.98", "guest_moves_Å": 3.7, "film's_largest_move_Å": 2.7, "lesser_sites_passed": 5}, {"top_eV": 3.34, "neighbours_at_the_top_Å": "N 2.02, N 2.02, N 2.40, Al 2.46, N 2.55, Al 2.80, Al 2.81, N 2.84", "next_site_eV": 2.04, "neighbours_there_Å": "N 2.02, N 2.03, N 2.04, Al 2.69", "guest_moves_Å": 2.3, "film's_largest_move_Å": 3.0, "lesser_sites_passed": 4}, {"top_eV": 4.36, "neighbours_at_the_top_Å": "N 1.99, N 2.11, N 2.13, Al 2.51, N 2.82, N 2.98", "next_site_eV": 2.12, "neighbours_there_Å": "N 2.06, N 2.13, N 2.20, N 2.24, Al 2.69", "guest_moves_Å": 2.7, "film's_largest_move_Å": 3.6, "lesser_sites_passed": 1}, {"top_eV": 3.3, "neighbours_at_the_top_Å": "N 2.00, N 2.20, N 2.38, Al 2.40, Al 2.56, N 2.61, N 2.67, N 2.69, Al 2.73", "next_site_eV": 1.86, "neighbours_there_Å": "N 2.04, N 2.06, N 2.35, N 2.48, Al 2.62, N 2.67", "guest_moves_Å": 2.3, "film's_largest_move_Å": 1.4}], "film's_bonds_changed_at_the_end": {"broken": {"Al–N": 5}, "made": {"Al–N": 5}}, "lasting_change_in_the_film_eV": 0.0}}}, "doubts": ["Some of these results are doubtful; see the notes after them."], "notes_on_the_results": {"doubts": ["At the highest top in cell 1, in r²SCAN, r²SCAN+rVV10, PBEsol and HSE06, an electron lies in the film, away from the guest.", "The search in cell 1 was still finding lower chains or sites near its end.", "In cell 3 the guest leaves the film damaged, so a lower way probably exists, which may be a collective one."]}, "run_times": ["further relaxations at one charge, in r²SCAN at the searches' cutoff, in our DFT code, 3 runs (109 atoms): 54 to 89 s each on one H100.", "a stretch of the search for hops, in r²SCAN at the searches' cutoff, in our DFT code, 8 runs (109 atoms): 387 to 1,072 s each on one H100.", "searches for saddles and their ends with a learned potential, and not DFT, 6 runs (109 atoms): 468 to 587 s each on one shared H100.", "saddles from proposed paths, in r²SCAN at the searches' cutoff, in our DFT code, 3 runs (109 atoms): 144 to 165 s each on one H100.", "bands that could complete a lower chain, in r²SCAN at the searches' cutoff, in our DFT code, 2 runs (109 atoms): 16 to 31 s each on one H100.", "single points in r²SCAN, with the search for lower states, in our DFT code, 12 runs (108 to 109 atoms): 45 to 723 s each on 8 vCPUs (AMD EPYC 9755).", "single points in r²SCAN, then r²SCAN+rVV10, then PBEsol, with the search for lower states, in our DFT code, 7 runs (109 atoms): 119 to 241 s each on 8 vCPUs (AMD EPYC 9755).", "single points in HSE06, then DD-PBE0, with the search for lower states, in our DFT code, 7 runs (109 atoms): 26 to 53 s each on one H100.", "relaxations of the film with the guest taken out, in r²SCAN at the searches' cutoff, in our DFT code, 3 runs (108 atoms): 250 to 422 s each on 4 vCPUs (AMD EPYC 9755)."]}